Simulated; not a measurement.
{"formula": "Sc8AuGa2", "space_group": "C2/m", "property": "vacancy", "of": {"defect": "Au vacancy", "charge": 0}, "method": {"name": "r²SCAN supercell, relaxed in a fixed cell", "program": "dft", "known_error": "In 25 pure metals the vacancy's energy was 0.3 eV from the measured one on average and up to 1.1 eV off; no alloy or metallic compound was checked, and of magnetic compounds only two oxides, whose O vacancies were 0.3 and 0.9 eV too high."}, "notes": ["The values leave out spin–orbit coupling."], "caution": "The crystal's structure or ground state is in some doubt; see the notes after the results.", "values": {"formation_energy_with_its_atom_put_in_its_element_eV": null, "element_as": null, "change_of_net_moment_muB": null}, "structure": {"cell": {"a": 17.231, "b": 4.607, "c": 6.292, "beta": 104.27}, "sites": [["Sc", "4i", 0.0933, 0, 0.4681], ["Sc", "4i", 0.16, 0, 0.9784], ["Sc", "4i", 0.2893, 0, 0.6822], ["Sc", "4i", 0.4762, 0, 0.2305], ["Au", "2a", 0, 0, 0], ["Ga", "4i", 0.3161, 0, 0.2613]], "relaxed_in": "r²SCAN", "starting_structure": "a calculated one from the Alexandria database"}, "ground_state": {"method": "r²SCAN", "program": "dft", "energy_above_hull_meV_per_atom": 96, "magnetic_order": "antiferromagnetic"}, "notes_on_the_results": {"notes": ["Its energy isn't settled. Of the 67 atoms over 5.3 Å away, it moves 3 by more than the 0.5 Å that is allowed. The largest such move is Au's 0.56 Å, so the supercell may be too small for it, or the crystal unstable. The crystal itself has a lower form, into which the defect lets it relax. With the atom put back, the supercell of 88 atoms relaxes to 3 meV per atom under the crystal, or 0.28 eV in all. There Au has moved furthest, by 0.60 Å, and to within 0.1 Å the space group is Cm. In a metal, so small a gain may come from the sampling of k-points. In a supercell of 88 atoms that repeats every 11.2 Å, the calculation gave 2.40 eV for the vacancy, against fcc Au (space group Fm-3m). The vacancy is set against the supercell relaxed without it, which lies 0.28 eV under the undistorted crystal. The cell's net moment changed by 4.13 μB. A lone vacancy's energy in this crystal may be very different, so nothing here counts as a value. A learned potential (PET-OMat) gave DFT its first guess.", "The remaining notes are on the crystal's structure and ground state.", "DFT often gives a metal weak moments that the real one lacks, so this one's may not be real."]}, "run_times": {"this_property": ["The learned potential PET-OMat, relaxations of a supercell with a vacancy (87 atoms, 1 defect position): 35 s on 16 vCPUs (AMD EPYC).", "r²SCAN relaxation in a fixed cell, 3 runs (12 k-points, spin-polarised): from 9.2 min (87 atoms, 8 steps) to 26 min (87 atoms, 13 steps) on 16 vCPUs (AMD EPYC), summing to 45 min.", "r²SCAN single point, 6 runs (spin-polarised): from 32 s (22 atoms, 48 k-points) to 32 min (88 atoms, 96 k-points) on 16 vCPUs, summing to 98 min.", "Together these used 38 vCPU-hours.", "Its runs, timed or not, include those on the perfect crystal, but not any shared ones behind its element's energy."]}}